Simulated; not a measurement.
{"formula": "LaC2", "space_group": "I4/mmm", "property": "orbital make-up of the electronic states", "method": {"name": "r²SCAN, with Löwdin's projections of the states", "program": "our DFT code", "known_error": "In our tests on 61 crystals, our DFT code and VASP agreed within 0.05 eV on a centre and 1 point on a share nine times in ten, but another choice of orbitals often changes a share by 10 to 60% of itself, and typically moves a centre by 0.1 eV, or by 0.3 for an early metal's d and 0.7 for a metal's p."}, "notes": ["Our DFT code projects the states on free atoms' orbitals, made orthogonal by Löwdin's method, and our own script averages over energy, so counts and shares are approximate.", "A shell's centre is the mean energy of the middle 80% of its filled states, over all its element's atoms, and its marks are the means around their 10% and 90% points. Its count includes its share of the bonds, so a formally empty shell has one too.", "Energies are from the Fermi level, and states are counted down to −12 eV, or −17 for La 5d and C 2p. A shell may have gaps between its marks, so its centre is a mean and needn't be a level. Weight in a distant band can pull a mark far out, and the centre too.", "Densities of states are of both spins, and are converged to about 5%, except beside narrow peaks and in dips. Those at the Fermi level are averaged over about 0.1 eV, so beside a steep edge they take in its tail.", "The rest of the states lies in shells that aren't named, such as most elements' outer s, or in no orbital, as between the atoms. Most metals' empty p shells aren't projected on, so their neighbours' counts and shares take in part of that weight.", "The d shell of La is wide enough to take in part of the neighbours' states, so its weight in the filled states and at the Fermi level can be too high.", "The f shell of La is empty in the free atom, so its count is mixed in from other states, and its weight in the filled states and at the Fermi level depends much on the projection."], "values": {"filled_shells": {"La 5d": {"electrons_per_atom": 1.7, "centre_eV": -3.64, "lower_mark_eV": -8.3, "upper_mark_eV": -0.4}, "La 4f": {"electrons_per_atom": 0.2, "centre_eV": -2.72, "lower_mark_eV": -5.8, "upper_mark_eV": -0.2}, "C 2p": {"electrons_per_atom": 3.0, "centre_eV": -4.46, "lower_mark_eV": -9.3, "upper_mark_eV": -2.5}}, "states_at_the_fermi_level_per_eV_per_atom": 0.33, "mean_states_per_eV_per_atom_in_ranges_from_the_fermi_level": {"−1.5 to 0 eV": 0.19, "−0.3 to 0 eV": 0.31, "0 to 0.3 eV": 0.36, "0 to 1.5 eV": 0.49}, "shares_at_the_fermi_level_percent": {"La 5d": 53, "C 2p": 32, "La 4f": 12, "the rest": 3}, "states_at_the_fermi_level_per_eV_per_atom_of_its_element": {"La 5d": 0.53, "La 4f": 0.11, "C 2p": 0.16}}, "structure": {"cell": {"a": 3.953, "c": 6.577}, "sites": [["La", "2a", 0, 0, 0], ["C", "4e", 0, 0, 0.4022]], "relaxed_in": "r²SCAN", "starting_structure": "a measured one from the Crystallography Open Database"}, "ground_state": {"method": "r²SCAN", "program": "our DFT code", "energy_above_hull_meV_per_atom": 0, "magnetic_order": "none"}, "notes_on_the_results": {"notes": ["Within 1.5 eV of the Fermi level the density of states, per eV and atom and averaged over about 0.1 eV, is highest (0.88) at the upper end of that range. Within 1.5 eV of the Fermi level it is lowest (0.096) at the lower end of that range."]}, "run_times": {"this_property": ["Our DFT code, r²SCAN single point with density of states (3 atoms, 11×11×11 k-mesh, 20×20×20 k-mesh for the density of states): 21 s on 4 vCPUs (AMD EPYC)."]}}